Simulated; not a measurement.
{"formula": "BaTe4O9", "space_group": "C2/c", "property": "dielectric response", "method": {"name": "r²SCAN perturbation theory, at 0 K", "program": "dft", "known_error": "In our tests against measurements, in r²SCAN, electronic permittivities of main-group and closed-shell compounds were typically 4% too high (65 crystals), and static ones under 20 were 4% off (85, mostly measured at room temperature)."}, "notes": ["The indices and the reflectance, at normal incidence, hold well below the gap and above the vibrations, and the polarisability is by Clausius and Mossotti's relation. A single permittivity is a mean over directions, and the single index and the reflectance follow from the mean electronic permittivity. The principal indices are listed lowest first, and the birefringence is their spread.", "Tensors have x along a and y in the plane of a and b, and a Born tensor is that of the atom at its site's listed position, with a row for each direction of the field. An element's sites are numbered in the structure's order.", "The listed frequencies are harmonic, at Γ and transverse, with each degenerate set given once. Stability away from Γ wasn't calculated.", "The values leave out spin–orbit coupling.", "The remaining notes are on the crystal's structure and ground state.", "The gap in r²SCAN is typically 20 to 30% too narrow, by our tests."], "structure": {"cell": {"a": 19.693, "b": 4.55, "c": 23.294, "beta": 113.13}, "sites": [["Ba", "8f", 0.2089, 0.2174, 0.1596], ["Te", "8f", 0.0398, 0.323, 0.6528], ["Te", "8f", 0.0831, 0.348, 0.5086], ["Te", "8f", 0.1129, 0.1727, 0.2813], ["Te", "8f", 0.197, 0.0159, 0.4498], ["O", "8f", 0.0064, 0.4975, 0.0566], ["O", "8f", 0.0602, 0.2833, 0.1822], ["O", "8f", 0.0906, 0.2145, 0.746], ["O", "8f", 0.1128, 0.2611, 0.4349], ["O", "8f", 0.1261, 0.2633, 0.6412], ["O", "8f", 0.1361, 0.311, 0.0321], ["O", "8f", 0.1672, 0.0651, 0.8607], ["O", "8f", 0.203, 0.2355, 0.2763], ["O", "8f", 0.2383, 0.1782, 0.551]], "relaxed_in": "r²SCAN", "starting_structure": "a measured one from the Crystallography Open Database"}, "values": {"static_permittivity": 18.0, "electronic_permittivity": 4.07, "ionic_permittivity": 13.9, "refractive_index": 2.02, "principal_refractive_indices": [1.949, 1.963, 2.137], "birefringence": 0.188, "reflectance_below_the_gap": 0.114, "electronic_polarisability_Å3_per_formula_unit": 29.0, "static_permittivity_tensor": [[13.6, 0, -4.4], [0, 9.56, 0], [-4.4, 0, 30.8]], "electronic_permittivity_tensor": [[3.85, 0, -0.02], [0, 3.8, 0], [-0.02, 0, 4.57]], "born_charges_e": [{"site": "Ba", "mean": 2.8, "tensor": [[2.81, 0.1, 0.01], [0.21, 2.77, -0.23], [-0.08, -0.07, 2.8]]}, {"site": "Te1", "mean": 4.18, "tensor": [[2.34, -0.33, 0.18], [-0.14, 4.22, -1.36], [-0.45, -0.4, 5.97]]}, {"site": "Te2", "mean": 4.13, "tensor": [[5.62, -0.82, -0.84], [-0.86, 2.8, 0.6], [-0.42, 0.43, 3.98]]}, {"site": "Te3", "mean": 4.15, "tensor": [[2.5, 0.3, 0.04], [0.17, 3.97, -1.0], [0.59, -0.95, 5.99]]}, {"site": "Te4", "mean": 4.1, "tensor": [[3.85, -0.13, 0.15], [-0.09, 3.16, 0.41], [-0.12, 1.5, 5.27]]}, {"site": "O1", "mean": -2.59, "tensor": [[-2.75, -1.14, -0.5], [-0.35, -1.19, -0.67], [0.28, -0.93, -3.83]]}, {"site": "O2", "mean": -2.3, "tensor": [[-0.94, -0.16, 0], [0.24, -3.06, 1.14], [-0.04, 1.02, -2.9]]}, {"site": "O3", "mean": -2.34, "tensor": [[-0.8, 0.32, -0.15], [0.1, -2.95, 1.38], [-0.31, 1.14, -3.26]]}, {"site": "O4", "mean": -2.13, "tensor": [[-3.22, 1.3, 0.88], [1.03, -1.49, -0.51], [0.71, -0.28, -1.69]]}, {"site": "O5", "mean": -1.85, "tensor": [[-2.15, 0.19, 0.05], [0.42, -1.6, 0.18], [0.68, 0.07, -1.78]]}, {"site": "O6", "mean": -1.81, "tensor": [[-1.83, 0.74, -0.02], [0.43, -2.13, 0.12], [-0.16, 0.51, -1.45]]}, {"site": "O7", "mean": -2.58, "tensor": [[-1.17, -0.22, 0.22], [-0.4, -1.31, 0], [-0.3, -0.95, -5.27]]}, {"site": "O8", "mean": -1.74, "tensor": [[-2.21, -0.08, 0.11], [-0.41, -1.36, 0.11], [-0.04, 0.1, -1.65]]}, {"site": "O9", "mean": -2.02, "tensor": [[-2.04, -0.83, -0.13], [-0.17, -1.84, -0.31], [-0.35, -1.05, -2.17]]}], "infrared_active_frequencies_cm-1": [21, 37, 40, 47, 48, 52, 62, 64, 70, 75, 81, 90, 92, 93, 100, 105, 106, 111, 113, 122, 127, 133, 135, 144, 144, 149, 157, 157, 163, 165, 170, 178, 180, 193, 198, 219, 219, 248, 248, 264, 269, 273, 274, 302, 303, 316, 326, 327, 331, 337, 352, 356, 360, 362, 369, 396, 397, 409, 416, 437, 448, 475, 477, 568, 574, 596, 598, 601, 624, 662, 678, 688, 691, 705, 715, 755, 758, 759, 765, 775, 790], "permittivity_that_each_adds": [0.01, 0.19, 0.09, 0.27, 0.1, 0.1, 0.01, 0.77, 0.82, 0.03, 0.02, 0.02, 0.0, 0.22, 0.83, 0.52, 0.12, 1.49, 0.13, 0.12, 0.21, 0.92, 0.05, 0.0, 0.05, 0.32, 0.0, 0.16, 0.03, 0.05, 0.02, 0.17, 0.0, 0.06, 0.0, 0.03, 0.23, 0.05, 2.33, 0.17, 0.25, 0.62, 0.01, 0.16, 0.09, 0.14, 0.09, 0.01, 0.05, 0.24, 0.0, 0.0, 0.09, 0.04, 0.0, 0.09, 0.0, 0.04, 0.05, 0.03, 0.19, 0.1, 0.0, 0.25, 0.15, 0.07, 0.09, 0.11, 0.0, 0.05, 0.0, 0.05, 0.0, 0.01, 0.02, 0.01, 0.05, 0.02, 0.0, 0.01, 0.0], "other_optical_frequencies_cm-1": [26, 31, 51, 52, 58, 61, 65, 69, 71, 72, 73, 80, 81, 88, 98, 108, 113, 121, 123, 126, 135, 138, 139, 141, 144, 147, 162, 164, 170, 170, 177, 181, 183, 187, 191, 193, 217, 222, 223, 225, 270, 274, 278, 279, 292, 296, 305, 307, 323, 326, 327, 329, 357, 358, 367, 376, 377, 391, 395, 401, 421, 423, 442, 490, 496, 500, 584, 590, 607, 623, 629, 630, 657, 666, 678, 695, 702, 707, 756, 765, 770, 771, 778, 792], "highest_polar_longitudinal_frequency_cm-1": 793}, "measured": ["Measured on BaTe4O9 (monoclinic): static permittivity 17.5 (ceramic, microwave).", "Measured on BaTe4O9 (phase not stated): static permittivity 17.5 (ceramic, microwave frequency (GHz)).", "Measured on BaTe4O9 (monoclinic): static permittivity 17.5 (ceramic, microwave frequency)."], "ground_state": {"method": "r²SCAN", "program": "dft", "energy_above_hull_meV_per_atom": 0, "magnetic_order": "none"}, "notes_on_the_results": {"notes": ["Of the 13.9 that the ions add to the mean permittivity, 2.33 comes from the vibration at 248 cm⁻¹ (kinetic energy 80% O and 19% Te) and 1.49 from that at 111 cm⁻¹ (64% Te and 34% O). The lowest vibration that adds 0.1 or more is at 37 cm⁻¹ (77% Te and 20% O), and adds 0.19. The polar vibrations' mean frequency, weighted by what each adds and taken over inverse squares, is 106 cm⁻¹.", "The lowest optical vibration's kinetic energy is 73% Te and 19% O, and the highest one's 90% O and 10% Te.", "The structure's symmetry forbids piezoelectricity."]}, "run_times": {"this_property": ["r²SCAN DFPT Γ-point phonons, permittivity and Born charges with their ground state (56 atoms, 12 k-points, further k-points of its own for the field's response): 5.2 min on 16 vCPUs (AMD EPYC)."]}}